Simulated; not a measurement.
{"formula": "OsSb2", "space_group": "Pnnm", "property": "an insulator's quasiparticle gap, with spin–orbit coupling", "method": {"name": "G₀W₀ with spin–orbit coupling, starting from the crystal as relaxed in r²SCAN", "program": "dft", "run_in": "G₀W₀ with spin–orbit coupling", "as_run": ["G₀W₀ from r²SCAN, by the DFT code, on the structure that r²SCAN relaxed in the DFT code, with the screening's full dependence on frequency and without phonons. Each band edge is then moved as spin–orbit coupling moves it in r²SCAN."], "by_quantity": ["band gap, least direct gap: G₀W₀ from r²SCAN, plus r²SCAN's shift by spin–orbit coupling"], "in_general": "One step of many-body perturbation theory corrects the band edges, usually r²SCAN's. With elements beyond Ni, each then moves as spin–orbit coupling moves it in r²SCAN. Excitons and phonons are left out. On 23 heavy-atom crystals it missed measured gaps by 0.2 eV on average and 0.9 at worst, mostly too wide. Beyond those, CsF's was 0.8 too narrow. Copper's filled d levels make gaps about 1 eV too narrow, probably partly because our basis is incomplete. The DFT code calculates the quasiparticle levels, and r²SCAN's with and without the coupling. Our own scripts extrapolate the first in plane waves and k-points, interpolate them onto the crystal's denser bands, and add the coupling's effect.", "caveats": ["No parameter was fitted to measurement, but r²SCAN is G₀W₀'s usual start here because it came nearest to measured gaps in tests, which may have included this crystal."]}, "notes": ["G₀W₀ from r²SCAN, by the DFT code, on the structure that r²SCAN relaxed in the DFT code, with the screening's full dependence on frequency and without phonons. Each band edge is then moved as spin–orbit coupling moves it in r²SCAN."], "structure": {"cell": {"a": 5.967, "b": 6.723, "c": 3.243}, "sites": [["Os", "2a", 0, 0, 0], ["Sb", "4g", 0.1819, 0.3589, 0]], "relaxed_in": "r²SCAN", "starting_structure": "a measured one from the Crystallography Open Database"}, "values": {"band_gap_by_G₀W₀_plus_r²SCAN's_shift_by_spin–orbit_coupling_in_eV": 0.73, "least_direct_gap_by_G₀W₀_plus_r²SCAN's_shift_by_spin–orbit_coupling_in_eV": 1.05, "excess_of_the_least_direct_gap_over_the_band_gap_by_G₀W₀_plus_r²SCAN's_shift_by_spin–orbit_coupling_in_eV": 0.31}, "notes_on_the_results": {"notes": ["Band gap in G₀W₀, with spin–orbit coupling: 0.73 eV, indirect, from a point near k = (0, 0.46, 0.17) to a point near k = (0, 0, 0.25). The least direct gap is 1.05 eV, at a point near k = (0, 0.23, 0.25). Here k is in the reciprocal axes of the conventional cell. Without the coupling the band gap is 0.72 eV. The steps and the error that follow are of that gap.", "In r²SCAN, G₀W₀'s two edge states lie 0.50 eV apart. With bare exact exchange in place of r²SCAN's exchange and correlation they would lie 4.7 eV apart, so screening takes back 3.9 eV. The quasiparticles' weights Z are 0.79 at the top and 0.76 at the bottom.", "Convergence: 128 k-points, with the screening and the empty bands cut off at 100 eV, give an unconverged 0.94 eV. Extrapolating the mesh, from 54 and 128 points, changes that by 0.00 eV. Extrapolating the basis, by runs with harder PAW files and cutoffs of up to 260 eV on a coarser mesh, and by a remainder that is fitted to higher cutoffs in small cells, changes it by −0.22 eV. The numerical error is about ±0.07 eV, mostly from the basis."], "on_the_method": {"caveats": ["The numerical error is about ±0.07 eV, mostly from the basis."], "uncertainty_of_the_calculation": {"band gap": "0.07 eV"}}}, "run_times": {"this_calculation": ["G₀W₀@r²SCAN quasiparticle energies with their ground state, 5 runs (6 atoms): from 7 s (6 k-points, 341 bands, 100 eV screening cutoff) to 47 s (6 k-points, 1,296 bands, 260 eV screening cutoff) on 4 vCPUs (Intel Xeon), summing to 1.9 min.", "G₀W₀@r²SCAN quasiparticle energies with their ground state (6 atoms, 128 k-points, 341 bands, 100 eV screening cutoff): 17 s on 16 vCPUs (AMD EPYC).", "r²SCAN single point with band energies, 2 runs (6 atoms, 168 k-points): 9 s (bands at 2 k-points) and 10 s (bands at 38 k-points) on 4 vCPUs (Intel Xeon).", "r²SCAN+SOC single point with band energies (6 atoms, 108 k-points, with a search for the band edges over many further k-points): 9 s on 16 vCPUs (AMD EPYC).", "Together these used 16 vCPU-minutes."]}}